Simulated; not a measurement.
{"formula": "CsK(NO3)2", "space_group": "C2/c", "property": "relaxed structure and formation energy", "method": {"name": "r²SCAN", "program": "dft", "known_error": "On oxides and halides in our tests, it missed measured formation enthalpies by 0.07 eV per atom and volumes by 1% on average. Its competing phases and elements may have used any of our builds. Put on one zero, their energies agreed within 0.13 meV per atom in nine of ten, but about one magnetic run in fifty ended in another state."}, "notes": ["A learned potential took the relaxation's first steps, and DFT finished it. No distortion of lower symmetry was looked for, except any that an order of spins or orbitals brings, so the crystal may be unstable against one.", "The hull is built from a list of measured and predicted phases of these elements, in the same method. Most of those were relaxed by a learned potential and then loosely by DFT, which in a few left the potential's cell as it was.", "A label such as O1 counts that element's sites, in the structure's order.", "The formation energy is relative to bcc Cs, bcc K, N₂ molecules and O₂ molecules.", "Our list of phases has no other structure of this formula, so none was compared.", "The gap in r²SCAN is typically 20 to 30% too narrow, by our tests."], "structure": {"cell": {"a": 9.354, "b": 11.131, "c": 7.58, "beta": 110.44}, "sites": [["Cs", "4e", 0, 0.1373, 0.25], ["K", "4e", 0, 0.6095, 0.25], ["N", "8f", 0.2333, 0.3836, 0.2701], ["O", "8f", 0.1093, 0.3845, 0.1344], ["O", "8f", 0.1878, 0.2102, 0.6894], ["O", "8f", 0.2229, 0.0232, 0.6325]], "relaxed_in": "r²SCAN", "before_relaxation": {"source": "a calculated one from the Alexandria database", "space_group": "C2/c", "cell": {"a": 9.325, "b": 11.546, "c": 7.555, "beta": 108.54}, "sites": [["Cs", "4e", 0, 0.1381, 0.25], ["K", "4e", 0, 0.6035, 0.25], ["N", "8f", 0.2373, 0.3788, 0.2664], ["O", "8f", 0.1139, 0.3796, 0.1321], ["O", "8f", 0.1862, 0.2137, 0.6902], ["O", "8f", 0.2177, 0.0291, 0.64]]}}, "values": {"formation_energy_eV_per_atom": -1.051, "energy_above_hull_meV_per_atom": 14, "cohesive_energy_eV_per_atom": 3.87, "band_gap_eV": 3.72, "gap_is_direct": true, "least_direct_gap_eV": 3.72, "density_g_per_cm3": 2.66, "volume_Å3_per_atom": 18.49, "magnetic_order": "none", "dimensions_of_bonding": 3, "is_polar": false, "nearest_neighbours_Å": {"N–O": 1.25, "K–O": 2.73, "Cs–O": 3.1}, "neighbours": {"Cs": "10 O at 3.10 to 3.28 Å", "K": "8 O at 2.73 to 2.95 Å", "N": "3 O (2 at 1.25 and 1 at 1.26 Å)", "O1": "1 N at 1.25 Å, 2 K at 2.73 and 2.95 Å and 1 Cs at 3.16 Å", "O2": "1 N at 1.25 Å, 1 K at 2.81 Å and 2 Cs at 3.27 and 3.28 Å", "O3": "1 N at 1.26 Å, 1 K at 2.84 Å and 2 Cs at 3.10 and 3.18 Å"}, "shortest_distances_of_other_pairs_Å": {"K–N": 3.3, "Cs–N": 3.47}, "lowest_mixture_of_other_formulas": [{"formula": "CsNO3", "space_group": "P3_1", "share_of_atoms": 0.5, "formation_energy_eV_per_atom": -1.072}, {"formula": "KNO3", "space_group": "Pnma", "share_of_atoms": 0.5, "formation_energy_eV_per_atom": -1.059, "structure_is_from": "the Materials Project"}], "energy_above_that_mixture_meV_per_atom": 14}, "notes_on_the_results": {"notes": ["No moments survive from a start with parallel spins.", "The band gap is direct, at the zone-boundary point k = (0, 1, 0). Here k is in the reciprocal axes of the conventional cell."]}, "run_times": {"relaxation_and_ground_state": ["The learned potential PET-MAD, first guess at the structure, which DFT may not use (20 atoms): 17 s on 4 vCPUs (AMD EPYC).", "r²SCAN single point (20 atoms, 24 k-points, spin-polarised): 31 s on 4 vCPUs (Intel Xeon).", "r²SCAN single point (20 atoms, 5×5×5 k-mesh): 16 s on 16 vCPUs (Intel Xeon).", "r²SCAN relaxation (20 atoms, 24 k-points, 6 steps): 12 s on 16 vCPUs (Intel Xeon).", "r²SCAN single point with band energies (20 atoms, 24 k-points, bands at 74 k-points): 6 s on 16 vCPUs (AMD EPYC).", "r²SCAN single point with band energies (20 atoms, 24 k-points, bands at 5 k-points): 18 s on 4 vCPUs (Intel Xeon).", "Together these used 13 vCPU-minutes."]}}